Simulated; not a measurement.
{"formula": "MnFe2B4", "space_group": "Immm", "property": "altermagnetism and spin splitting", "method": {"name": "r²SCAN", "program": "dft", "known_error": "Its classing of a given order agreed with a second analysis for all 137 antiferromagnets in our tests, so it is as sure as the calculated order and structure."}, "notes": ["The remaining notes are on the crystal's structure and ground state.", "r²SCAN puts the magnetic metals Cr, Fe and Co too low in energy beside many of their compounds, so one that has been made can seem unstable, most of all where that element is among its competing phases.", "r²SCAN can give a metal moments that are too large, or that the real one lacks, and can choose the wrong order."], "caution": "The crystal's structure or ground state is in some doubt; see the notes after the results.", "values": {"is_altermagnet": false, "largest_spin_moment_within_a_sphere_μB": 2.41}, "structure": {"cell": {"a": 2.916, "b": 2.962, "c": 12.841}, "sites": [["Mn", "2a", 0, 0, 0], ["Fe", "4j", 0.5, 0, 0.3146], ["B", "4i", 0, 0, 0.4327], ["B", "4j", 0.5, 0, 0.1422]], "relaxed_in": "r²SCAN", "starting_structure": "a calculated one from the Alexandria database"}, "ground_state": {"method": "r²SCAN", "program": "dft", "energy_above_hull_meV_per_atom": 31, "magnetic_order": "antiferromagnetic"}, "notes_on_the_results": {"notes": ["In the calculated order, spins are opposed in half of the Fe–Fe pairs at 2.66 Å and in none of the Fe–Mn pairs at 2.80 Å. The real crystal's pattern can be another.", "It isn't an altermagnet, since a translation takes one spin's atoms to the other's, which makes the two spins' bands the same at every k-point. None of the orders that were searched is one.", "The remaining notes are on the crystal's structure and ground state.", "In its magnetic order, a distortion strains the crystal by up to 0.3% and shifts atoms by up to 0.03 Å, which is averaged out in the structure that is given."]}}